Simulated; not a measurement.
{"formula": "BaCoNpO5", "space_group": "C2/c", "property": "band gap", "method": {"name": "HSE06, without phonons or spin–orbit coupling", "program": "dft", "known_error": "We have no test on such magnets, and in our tests on four magnetic dioxides of actinides HSE06 missed the measured gap by 0.3 eV on average."}, "notes": ["The least direct gap is taken within one spin.", "Spin–orbit coupling, which is left out, splits a partly filled f shell, and may change this gap markedly.", "Coordinates of k are in the reciprocal axes of the conventional cell.", "The remaining notes are on the crystal's structure and ground state.", "A partly filled 5f shell has several states in r²SCAN, and a calculation can end in one that is up to 0.1 eV per atom above the lowest, with another gap and another ranking of the magnetic orders.", "The ground state's moments on neptunium are the spins alone, without the orbital moments that spin–orbit coupling brings. The real moments on neptunium, and their order, may be quite different, or they may vanish.", "r²SCAN puts the filled 5f levels of neptunium too high and the empty ones too low, so the real gap may be much wider than r²SCAN's, as it was by 1.5 to 2 eV in our tests of three dioxides.", "r²SCAN+U can choose the wrong magnetic order, or give one to a crystal that really has none."], "structure": {"cell": {"a": 7.203, "b": 9.806, "c": 7.977, "beta": 113.38}, "sites": [["Ba", "4e", 0, 0.333, 0.25], ["Co", "4e", 0, 0.689, 0.25], ["Np", "4a", 0, 0, 0], ["O", "4e", 0, 0.0667, 0.25], ["O", "8f", 0.0899, 0.1948, 0.5954], ["O", "8f", 0.2058, 0.4402, 0.9095]], "relaxed_in": "r²SCAN+U (U = 2.3 eV on Co)", "starting_structure": "a calculated one from the Alexandria database"}, "values": {"band_gap_eV": 2.48, "gap_type": "between opposite spins", "valence_top_at": "Γ", "conduction_bottom_at": "Γ", "least_direct_gap_eV": 3.11, "least_direct_gap_at": "zone-boundary point k = (0, 1, 0)", "band_gap_with_spin_orbit_eV": null, "sizes_of_the_largest_moments_within_atomic_spheres_μB": {"Co": 2.49, "Np": 1.09}}, "ground_state": {"method": "r²SCAN+U", "program": "dft", "energy_above_hull_meV_per_atom": 56, "band_gap_eV": 1.53, "band_gap_with_spin_orbit_eV": 1.33, "magnetic_order": "ferromagnetic"}, "notes_on_the_results": {"notes": ["The valence top is in the minority spin, and the conduction bottom in the other.", "HSE06 with spin–orbit coupling isn't set up here for magnets. The change that the coupling makes in r²SCAN+U would leave a gap of 2.28 eV, but what it does to this partly filled shell there needn't hold in HSE06."]}, "run_times": {"this_property": ["HSE06 single point with band energies, 2 runs (16 atoms, 30 k-points, bands at 4 k-points, spin-polarised): 5.2 to 8.7 min each on 16 vCPUs (Intel Xeon).", "PBEsol+U single point, 2 runs (16 atoms, 12 k-points, spin-polarised): 19 to 21 s each on 4 vCPUs (Intel Xeon).", "PBEsol+U search for the lowest filling of the orbitals (16 atoms, 12 k-points, spin-polarised, light settings): 4.0 min on 4 vCPUs (Intel Xeon).", "Together these used 4.0 vCPU-hours."]}}